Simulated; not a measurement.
{"formula": "Cu3Mn(SeO3)4", "space_group": "P-1", "property": "relaxed structure and formation energy", "method": {"name": "r²SCAN+U (U = 3 eV on Cu and 1.7 eV on Mn)", "program": "dft", "known_error": "On oxides, oxysalts and halides of mono- and divalent Cu in our tests, each left out of the fit of its elements' energies, it missed measured formation enthalpies by 0.02 eV per atom on average. Its competing phases and elements may have used any of our builds. Put on one zero, their energies agreed within 0.13 meV per atom in nine of ten, but about one magnetic run in fifty ended in another state."}, "notes": ["A learned potential took the relaxation's first steps, and DFT finished it. No distortion of lower symmetry was looked for, except any that an order of spins or orbitals brings, so the crystal may be unstable against one.", "The hull is built from a list of measured and predicted phases of these elements, in the same method. Most of those were relaxed by a learned potential and then loosely by DFT, which in a few left the potential's cell as it was.", "The energies of the metals with a U, and of O₂, F₂ and Cl₂, each have a shift that is fitted to measured formation enthalpies.", "A label such as Cu1 counts that element's sites, in the structure's order.", "The formation energy is relative to Cu's fitted energy, Mn's fitted energy, trigonal Se and O₂'s fitted energy.", "Our list of phases has no other structure of this formula, so none was compared.", "The relaxed crystal is itself among the listed phases, one from the Materials Project.", "In our tests on ten oxides and oxychlorides of divalent Cu, the gap in r²SCAN with a U missed measured ones by 0.4 eV on average, and was from 1.0 too narrow to 0.4 too wide.", "r²SCAN+U can choose the wrong magnetic order, or give one to a crystal that really has none.", "Where Cu is beyond divalent, the gap and the moments can be false: r²SCAN with a U gave both to LaCuO₃, whose films are paramagnetic metals (Wang et al., arXiv:2504.07369, 2025)."], "caution": "Some of these results are doubtful; see the notes after them.", "structure": {"cell": {"a": 5.265, "b": 6.032, "c": 7.455, "alpha": 90.17, "beta": 91.31, "gamma": 91.31}, "sites": [["Cu", "1a", 0, 0, 0], ["Cu", "1b", 0, 0, 0.5], ["Cu", "1e", 0.5, 0.5, 0], ["Mn", "1h", 0.5, 0.5, 0.5], ["Se", "2i", 0.0059, 0.4578, 0.2432], ["Se", "2i", 0.4979, 0.0365, 0.7541], ["O", "2i", 0.1007, 0.2954, 0.0697], ["O", "2i", 0.1085, 0.3028, 0.4244], ["O", "2i", 0.167, 0.0692, 0.7464], ["O", "2i", 0.3212, 0.5723, 0.7584], ["O", "2i", 0.3937, 0.8088, 0.4198], ["O", "2i", 0.4055, 0.796, 0.0707]], "relaxed_in": "r²SCAN+U (U = 3 eV on Cu and 1.7 eV on Mn)", "before_relaxation": {"source": "a calculated one from the Materials Project", "space_group": "P-1", "cell": {"a": 5.348, "b": 6.078, "c": 7.554, "alpha": 90.47, "beta": 91.03, "gamma": 91.27}, "sites": [["Cu", "1a", 0, 0, 0], ["Cu", "1b", 0, 0, 0.5], ["Cu", "1e", 0.5, 0.5, 0], ["Mn", "1h", 0.5, 0.5, 0.5], ["Se", "2i", 0.0022, 0.4592, 0.2454], ["Se", "2i", 0.4985, 0.0357, 0.7531], ["O", "2i", 0.1025, 0.2956, 0.0714], ["O", "2i", 0.1085, 0.303, 0.4266], ["O", "2i", 0.1668, 0.0751, 0.7476], ["O", "2i", 0.3265, 0.5755, 0.7555], ["O", "2i", 0.3913, 0.8097, 0.4216], ["O", "2i", 0.3987, 0.7947, 0.0719]]}}, "values": {"formation_energy_eV_per_atom": -0.999, "energy_above_hull_meV_per_atom": 26, "band_gap_eV": 0.52, "gap_is_direct": false, "least_direct_gap_eV": 0.7, "density_g_per_cm3": 5.29, "volume_Å3_per_atom": 11.83, "magnetic_order": "ferrimagnetic", "kind_of_order_is_decided_in_this_method": true, "net_moment_μB_per_formula_unit": 2.0, "dimensions_of_bonding": 3, "is_polar": false, "nearest_neighbours_Å": {"Se–O": 1.7, "Cu–O": 1.91, "Mn–O": 2.04}, "neighbours": {"Cu1 and Cu2": "6 O (4 at 1.91 to 2.14 and 2 at 2.48 to 2.53 Å) [CuO₆ octahedron, uneven bonds, angles 79 to 101°]", "Cu3": "6 O (2 at 1.94, 2 at 2.07 and 2 at 2.48 Å) [CuO₆ octahedron, uneven bonds, angles 81 to 99°]", "Mn": "6 O (2 at 2.04, 2 at 2.21 and 2 at 2.41 Å) [MnO₆ octahedron, uneven bonds, angles 82 to 98°]", "Se1 and Se2": "3 O at 1.70 to 1.76 Å [SeO₃ trigonal pyramid]", "O1 and O6": "1 Se at 1.71 Å and 2 Cu (1 at 1.91 to 1.94 and 1 at 2.48 to 2.53 Å)", "O2 and O4": "1 Se at 1.73 Å, 1 Cu at 1.99 to 2.07 Å and 1 Mn at 2.21 to 2.41 Å", "O3": "1 Se at 1.76 Å and 2 Cu at 2.06 and 2.14 Å", "O5": "1 Se at 1.70 Å, 1 Mn at 2.04 Å (Se–O–Mn 129°) and 1 Cu at 2.48 Å"}, "shortest_distances_of_other_pairs_Å": {"Cu–Cu": 3.73, "Cu–Mn": 3.73}, "lowest_mixture_of_other_formulas": [{"formula": "CuSeO3", "space_group": "Pbca", "share_of_atoms": 0.722, "formation_energy_eV_per_atom": -0.882, "structure_is_from": "the Materials Project"}, {"formula": "Mn3O(SeO3)3", "space_group": "C2/m", "share_of_atoms": 0.267, "formation_energy_eV_per_atom": -1.445, "structure_is_from": "the Materials Project"}, {"formula": "CuSe", "space_group": "Cmcm", "share_of_atoms": 0.011, "formation_energy_eV_per_atom": -0.26, "structure_is_from": "the Materials Project"}], "energy_above_that_mixture_meV_per_atom": 26}, "notes_on_the_results": {"notes": ["Through its 6 O, Cu1 shares corners with 6 Cu (Cu–O–Cu 125 to 129°) and 6 Se. Through its 6 O, Cu2 shares corners with 2 Cu (Cu–O–Cu 125°), 4 Mn and 6 Se. Through its 6 O, Cu3 shares corners with 4 Cu (Cu–O–Cu 128 to 129°), 2 Mn and 6 Se. Through its 6 O, Mn shares corners with 6 Cu and 6 Se. Through its 3 O, Se1 shares corners with 4 Cu and 2 Mn. Through its 3 O, Se2 shares corners with 5 Cu and 1 Mn.", "Occupations of the d shells' natural orbitals, out of 1 for each spin, with U = 3 eV on Cu and 1.7 eV on Mn: Cu1, majority 1.00 × 3, 0.99, 0.98 and minority 1.00 × 2, 0.99 × 2, 0.33; Cu2, majority 1.00 × 3, 0.99 × 2 and minority 1.00 × 2, 0.99 × 2, 0.33; Cu3, majority 1.00 × 3, 0.99 × 2 and minority 1.00 × 3, 0.99, 0.33; Mn, majority 1.00, 0.99 × 2, 0.98, 0.97 and minority 0.11, 0.07, 0.03 × 2, 0.02.", "The electrons with a U may settle in several states, and this is the lowest that a search found in this cell.", "The band gap is indirect, from a point near k = (−0.1, 0.38, 0.47) to Γ. Both edges of the gap belong to the majority spin. The least direct gap within one spin lies at a point near k = (−0.19, 0.25, 0.12). Here k is in the reciprocal axes of the conventional cell."]}, "run_times": {"relaxation_and_ground_state": ["The learned potential PET-OMat, first guess at the structure, which DFT may not use (20 atoms): 9 s on 4 vCPUs (AMD EPYC).", "r²SCAN+U single point, 24 runs (spin-polarised): from 10 s (20 atoms, 40 k-points) to 74 s (40 atoms, 40 k-points, light settings) on 16 vCPUs, summing to 13 min.", "r²SCAN+U single point, 2 runs (20 atoms, 24 k-points, spin-polarised, light settings): 17 to 18 s each on 4 vCPUs (AMD EPYC).", "r²SCAN+U search for the lowest filling of the orbitals, 2 runs (20 atoms, 12 k-points, spin-polarised, light settings): 21 to 59 s each on 4 vCPUs (AMD EPYC).", "r²SCAN+U relaxation, 2 runs (20 atoms, spin-polarised): 34 s (80 k-points, 7 steps) and 45 s (72 k-points, 8 steps) on 16 vCPUs (AMD EPYC).", "r²SCAN+U single point with band energies, 2 runs (20 atoms, 144 k-points, spin-polarised): 30 s (bands at 37 k-points) and 74 s (bands at 276 k-points) on 16 vCPUs (AMD EPYC).", "Together these used 4.4 vCPU-hours."]}}